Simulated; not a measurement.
{"formula": "Cr2Ni6Rh", "space_group": "Fmmm", "property": "magnetic ground state among collinear orders", "method": {"name": "r²SCAN", "program": "dft", "known_error": "On metals of V to Ni other than oxides and halides in our tests, it told rightly whether a magnet has a net moment or is an antiferromagnet in 82 of 96, made strong magnets' net moments 14% too large on average, and gave moments to 13 of 22 that have no magnetic order. Its competing phases and elements may have used any of our builds. Put on one zero, their energies agreed within 0.13 meV per atom in nine of ten, but about one magnetic run in fifty ended in another state."}, "notes": ["The moments are spins alone, and a site's is that within a sphere whose radius is about 0.4 of its atom's shortest bond.", "A label such as Ni1 counts that element's sites, in the structure's order.", "Moments that are too large can reverse the polarisation's sign, as they do in iron.", "r²SCAN puts the magnetic metals Cr, Fe and Co too low in energy beside many of their compounds, so one that has been made can seem unstable, most of all where that element is among its competing phases.", "In our tests r²SCAN made most magnetic metals' net moments too large, a few by over half. A weak moment can be several times too large, and even a large one may not be real."], "caution": "Some of these results are doubtful; see the notes after them.", "values": {"magnetic_order": "ferrimagnetic", "kind_of_order_is_decided_in_this_method": true, "net_moment_μB_per_formula_unit": 3.19, "magnetisation_T": 0.36, "site_moments_μB": {"Cr": [2.54, -2.58], "Ni1": [0.61, 0.58], "Ni2": [0.57, 0.49], "Rh": [0.44, 0.1]}, "spin_polarisation_at_fermi_level_percent": -18, "list_of_orders": [{"order": "the ground state's order (spins opposed in all of the Cr–Cr pairs at 2.63 Å, none at 3.49 Å, all at 5.55 Å and none at 5.59 Å)", "energy_meV_per_magnetic_atom": -48}, {"order": "spins opposed in all of the Cr–Cr pairs at 2.63 Å, none at 3.49 Å, none at 5.55 Å and all at 5.59 Å", "energy_meV_per_magnetic_atom": -34}, {"order": "spins opposed in all of the Cr–Cr pairs at 2.63 Å, all at 3.49 Å, none at 5.55 Å and all at 5.59 Å", "energy_meV_per_magnetic_atom": -23}, {"order": "spins opposed in all of the Cr–Cr pairs at 2.63 Å, all at 3.49 Å, all at 5.55 Å and none at 5.59 Å", "energy_meV_per_magnetic_atom": -14.9}, {"order": "parallel spins", "energy_meV_per_magnetic_atom": 0}]}, "structure": {"cell": {"a": 3.578, "b": 10.735, "c": 10.698}, "sites": [["Cr", "8h", 0, 0.3341, 0], ["Ni", "8i", 0, 0, 0.3272], ["Ni", "16m", 0, 0.1683, 0.1692], ["Rh", "4a", 0, 0, 0]], "relaxed_in": "r²SCAN", "starting_structure": "a calculated one from the Alexandria database"}, "ground_state": {"method": "r²SCAN", "program": "dft", "energy_above_hull_meV_per_atom": 57}, "notes_on_the_results": {"notes": ["By their coarse meshes of k-points, the list's energies can be several meV off.", "The polarisation is averaged over about 0.1 eV, and is negative since it favours the minority spin.", "Spins are parallel out to 2.47 Å, and opposed in all of the Cr–Cr pairs at 2.54 Å and in 2/3 of the Cr–Ni2 pairs at 2.54 Å. That leaves out the Ni atoms with smaller moments.", "This is the lowest state found from 12 collinear starts. The list's distances and energies, per magnetic atom, are from rougher runs with fewer k-points, on the structure relaxed from parallel spins. With the two compared states relaxed and with the full k-points, this state lies 55 meV per magnetic atom below parallel spins. The list leaves out further states, from −9.7 up. The atoms that count as magnetic here are all of the Cr and 2/3 of the Ni."]}}